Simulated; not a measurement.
{"formula": "HfTi2Se4", "space_group": "C2/m", "property": "orbital make-up of the electronic states", "method": {"name": "r²SCAN, with Löwdin's projections of the states", "program": "our DFT code", "known_error": "In our tests on 61 crystals, our DFT code and VASP agreed within 0.05 eV on a centre and 1 point on a share nine times in ten, but another choice of orbitals often changes a share by 10 to 60% of itself, and typically moves a centre by 0.1 eV, or by 0.3 for an early metal's d and 0.7 for a metal's p."}, "notes": ["Our DFT code projects the states on free atoms' orbitals, made orthogonal by Löwdin's method, and our own script averages over energy, so counts and shares are approximate.", "A shell's centre is the mean energy of the middle 80% of its filled states, over all its element's atoms, and its marks are the means around their 10% and 90% points. Its count includes its share of the bonds, so a formally empty shell has one too.", "Energies are from the Fermi level, and states are counted down to −17 eV. A shell may have gaps between its marks, so its centre is a mean and needn't be a level. Weight in a distant band can pull a mark far out, and the centre too.", "Densities of states are of both spins, and are converged to about 5%, except beside narrow peaks and in dips. Those at the Fermi level are averaged over about 0.1 eV, so beside a steep edge they take in its tail.", "The rest of the states lies in shells that aren't named, such as most elements' outer s, or in no orbital, as between the atoms. Most metals' empty p shells aren't projected on, so their neighbours' counts and shares take in part of that weight.", "These states are calculated without spin–orbit coupling, which would split Hf 5d and Se 4p.", "The remaining notes are on the crystal's structure and ground state.", "Without a U, r²SCAN can turn an insulating sulfide or selenide with moments into a metal, as r²SCAN did GaV₄S₈ in our tests, though most such metals had no gap in HSE06 either.", "r²SCAN can give a metal moments that are too large, or that the real one lacks, and can choose the wrong order."], "caution": "The crystal's structure or ground state is in some doubt; see the notes after the results.", "structure": {"cell": {"a": 13.851, "b": 3.674, "c": 6.542, "beta": 117.47}, "sites": [["Hf", "2a", 0, 0, 0], ["Ti", "4i", 0.2533, 0, 0.3032], ["Se", "4i", 0.1133, 0, 0.4552], ["Se", "4i", 0.3631, 0, 0.0259]], "relaxed_in": "r²SCAN", "starting_structure": "a calculated one from the Alexandria database"}, "values": {"filled_shells": {"Hf 5d": {"electrons_per_atom": 2.8, "centre_eV": null, "lower_mark_eV": null, "upper_mark_eV": -0.8}, "Ti 3d": {"electrons_per_atom": 2.9, "centre_eV": -2.21, "lower_mark_eV": -6.3, "upper_mark_eV": -0.3}, "Se 4p": {"electrons_per_atom": 4.6, "centre_eV": -4.26, "lower_mark_eV": -6.1, "upper_mark_eV": -2.8}}, "states_at_the_fermi_level_per_eV_per_atom": 0.35, "mean_states_per_eV_per_atom_in_ranges_from_the_fermi_level": {"−1.5 to 0 eV": 0.38, "−0.3 to 0 eV": 0.43, "0 to 0.3 eV": 0.55, "0 to 1.5 eV": 0.82}, "shares_at_the_fermi_level_percent": {"Ti 3d": 63, "Hf 5d": 23, "Se 4p": 10, "the rest": 5}, "states_at_the_fermi_level_per_eV_per_atom_of_its_element": {"Hf 5d": 0.57, "Ti 3d": 0.77, "Se 4p": 0.061}}, "ground_state": {"method": "r²SCAN", "program": "our DFT code", "energy_above_hull_meV_per_atom": 40, "magnetic_order": "antiferromagnetic"}, "notes_on_the_results": {"notes": ["Part of Hf 5d lies far down, among the s bands, which pull its lower mark down to −11.2 eV, and can pull its centre too, which comes out at −4.30 eV, so neither is given as a value.", "Within 1.5 eV of the Fermi level the density of states, per eV and atom and averaged over about 0.1 eV, is highest (1.04) at the upper end of that range. Unaveraged, it is under 0.002, as in a gap or a very light band, from about −1.67 to −1.37 eV.", "The remaining notes are on the crystal's structure and ground state.", "In its magnetic order, a distortion strains the crystal by up to 0.7% and shifts atoms by up to 0.07 Å, which is averaged out in the structure that is given."]}, "run_times": {"this_property": ["Our DFT code, r²SCAN single point with density of states (14 atoms, 6×6×6 k-mesh, 1,584-point k-mesh for the density of states, spin-polarised): 3.8 min on 16 vCPUs (AMD EPYC)."]}}